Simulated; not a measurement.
{"formula": "K2AgSb3O9", "space_group": "Pn-3", "property": "point defect", "of": {"defect": "Ba on K's site"}, "method": {"name": "r²SCAN supercell at one k-point, searched from several starting structures in PBEsol, relaxed in VASP, given its energies by single points in our DFT code, corrected for its size, and set against HSE06's band edges", "program": "VASP 6.6.1 for the supercells' structures, with our DFT code for their energies, our DFT code for the band edges and the permittivity, and pydefect 0.10.1 for the correction", "known_error": "Twenty donors' levels were 0.15 eV from measured ones on average, but the seven deeper than 0.1 eV were 0.4 off and the worst 1.4; formation energies were 0.5 eV off for Schottky and Frenkel pairs, nearly all in halides, and a like calculation of neutral oxygen vacancies was 0.8 eV off. All those tests but the oxygen vacancies' had VASP's energies for the supercells, and not our DFT code's. The cells weren't relaxed again in our DFT code, which would usually change the energies only slightly."}, "notes": ["Charges from +1 to −1 were calculated, in a supercell of 60 atoms whose images lie 9.5 Å apart. There, at one mean-value k-point, away from Γ, VASP relaxed ten defect structures with PBEsol, and then, with r²SCAN, the best at each charge that the defect held. A relaxation stops, often at its first step in the second functional, once it is predicted to gain under 4 meV more in the first or 8 meV in the second, and that gain is counted. One that runs out of steps may have up to 50 meV left. The size correction (after Kumagai and Oba) uses a static permittivity of 9.4.", "The remaining notes are on the crystal's structure and ground state.", "r²SCAN puts Cu's and Ag's filled d levels too high, so such a compound's gap is typically 0.8 to 1.5 eV too narrow, and can close.", "With spin–orbit coupling a gap in r²SCAN is usually too narrow, so it needn't be nearer the real one than the gap without."], "caution": "Some of these results are doubtful; see the notes after them.", "values": {"host_band_gap_eV": 2.92, "stable_charges": [1, 0], "further_charges_may_be_stable": true, "transition_levels": [{"charges": "+1/0", "above_valence_band_eV": 2.86, "below_conduction_band_eV": 0.05, "kind": "shallow donor"}], "formation_energy_with_fermi_level_at_valence_band_top_eV": {"+1": -0.56, "0": 2.3}, "formation_energy_with_fermi_level_in_mid_gap_eV": 0.89, "growth_for_these_energies": {"favours_the_defect": "most", "chemical_potentials_from_elements_at_0_K_eV": {"Ba": -7.05, "K": -3.12}, "in_equilibrium_with": ["elemental Ag", "solid KSbO₃ from the Materials Project", "solid BaSb₂O₆ from the Materials Project"]}}, "structure": {"origin_choice": 2, "cell": {"a": 9.528}, "sites": [["K", "8e", 0.3976, 0.3976, 0.3976], ["Ag", "4b", 0, 0, 0], ["Sb", "12g", 0.0912, 0.75, 0.25], ["O", "12f", 0.612, 0.25, 0.25], ["O", "24h", 0.0393, 0.0897, 0.7506]], "relaxed_in": "r²SCAN", "starting_structure": "a guess, made by putting other elements into another crystal's structure, and relaxing or resizing it with learned potentials"}, "ground_state": {"method": "r²SCAN", "program": "our DFT code", "energy_above_hull_meV_per_atom": 0, "magnetic_order": "none"}, "notes_on_the_results": {"notes": ["Aligned by the mean electrostatic potential, HSE06's valence-band top lies 0.93 eV below r²SCAN's, and its conduction-band bottom 0.31 eV above r²SCAN's, whose gap is 1.67 eV with the supercell's settings. These values leave out spin–orbit coupling, which narrows the ground state's gap by 0.10 eV. Unless it is said below, a deep level stays put while those edges move, so its depth changes by that edge's shift.", "The formation energies and levels are from single points in our DFT code with r²SCAN, at the same k-point, on the structures that VASP relaxed: the perfect cell's and the defect's at a charge of +1. The elements' energies are our DFT code's too, as the chemical potentials are. The structures, the spins, the orbitals that decide which states count and the band masses are VASP's. So are r²SCAN's own gap and band edges above.", "The level (+1/0) is shallow: no deeper state of its electron was found by a search that began in PBEsol, and a hydrogen-like model with a calculated band mass of 0.35 free-electron masses binds it by roughly 0.054 eV.", "At a charge of +1, it has 9 O at 2.66 to 3.09 Å, where K had 6 O at 2.68 to 2.85 Å.", "At a charge of −1 the extra electrons spread widely from each of the search's usual starting structures that settled in PBEsol, whose conduction band lies too low. So four distorted starting structures were relaxed again at a k-point where that band lies 1.23 eV higher. None gave a settled structure with those electrons localised in the gap. A DX centre isn't ruled out.", "O₂ is taken as no richer than at 1000 K and 1 bar, and all else is at 0 K. With the Fermi level less than 0.56 eV above the valence-band top its energy is below zero, so it would form until it had pushed the Fermi level back.", "Only the nearest neighbours are listed, so longer bonds may be left out. HSE06 often makes so wide a gap too narrow, by a few tenths of an eV or, in the widest, by over 2 eV, so levels may lie further from one edge or both than is given, and one just inside the true gap may be missed. The edges' error also passes into the formation energies of charged states, and of those with a shallow or localised carrier.", "The remaining notes are on the crystal's structure and ground state.", "The ground state's band edges weren't searched for again with spin–orbit coupling, so its gap with that may be too wide."]}, "run_times": {"this_property": ["Our DFT code, r²SCAN single point (60 atoms, 3×3×3 k-mesh): 11 s on 16 vCPUs (Intel Xeon).", "Our DFT code, HSE06 single point (60 atoms, 2×2×2 k-mesh): 3.0 min on 32 vCPUs (Intel Xeon).", "Our DFT code, r²SCAN single point with band energies (60 atoms, 3×3×3 k-mesh, bands at 4 k-points): 13 s on 16 vCPUs (Intel Xeon).", "Our DFT code, r²SCAN DFPT Γ-point phonons, permittivity and Born charges with their ground state (60 atoms, 3×3×3 k-mesh, further k-points of its own for the field's response): 6.6 min on 16 vCPUs (Intel Xeon).", "pydefect, finite-size charge corrections, 11 runs: 2 s each on 4 vCPUs (Intel Xeon), summing to 22 s.", "Our DFT code, r²SCAN single point, 2 runs (60 atoms, 1 k-point): 13 s and 74 s (charged cell) on 4 vCPUs (Intel Xeon).", "Its runs, timed or not, include those on the perfect crystal, and any on an element, but not those behind its hull of competing phases."]}}